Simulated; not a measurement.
{"formula": "Zr3Ru4Sb", "space_group": "R-3m", "property": "electric field gradients and quadrupole couplings", "method": {"name": "r²SCAN", "program": "dft", "known_error": "In our tests on 74 crystals, none a known magnet or with a U, 83 quadrupole couplings lay typically 10% from the measured ones, but small ones can be far off, and in four salts with nearly degenerate d orbitals Fe's Mössbauer splittings were mostly 1.6 to 3 times too large."}, "notes": ["The gradients are for atoms at rest. Vzz is the tensor's principal value of largest size. A coupling is the size of eQVzz/h, for the isotope's tabulated quadrupole moment Q (Stone, IAEA, INDC(NDS)-0833, 2021). A site's number counts its element's sites in the structure's order.", "Spin–orbit coupling is left out, which can move the gradients at and beside Sb. In our tests it moved some heavy elements' by next to nothing, and Bi's in Bi₂Se₃ by over half.", "The gradients are those of the magnetic state, whose order, uneven filling of the orbitals or slight distortion can give a site a gradient or an asymmetry that the structure's symmetry forbids. Where it makes a site's atoms differ, the largest is given. An NQR line leaves out the hyperfine field of that order, which would split it.", "The remaining notes are on the crystal's structure and ground state.", "The magnetic orders were compared without spin–orbit coupling, which is strong on Ru, and can change which is lowest."], "caution": "Some of these results are doubtful; see the notes after them.", "structure": {"cell": {"a": 4.574, "c": 22.631}, "sites": [["Zr", "3a", 0, 0, 0], ["Zr", "6c", 0, 0, 0.2479], ["Ru", "6c", 0, 0, 0.123], ["Ru", "6c", 0, 0, 0.3744], ["Sb", "3b", 0, 0, 0.5]], "relaxed_in": "r²SCAN", "starting_structure": "a guess, made by putting other elements into another crystal's structure, and relaxing or resizing it with learned potentials"}, "values": {"sites": {"Zr1": {"Vzz_1e21_V_per_m2": -1.19, "asymmetry": 0.0, "isotope": "91Zr", "quadrupole_coupling_size_MHz": 5.07, "highest_NQR_line_MHz": 1.52}, "Zr2": {"Vzz_1e21_V_per_m2": 0.77, "asymmetry": 0.0, "isotope": "91Zr", "quadrupole_coupling_size_MHz": 3.28, "highest_NQR_line_MHz": 0.985}, "Ru1": {"Vzz_1e21_V_per_m2": 0.6, "asymmetry": 0.0, "isotope": "101Ru", "quadrupole_coupling_size_MHz": 6.64, "highest_NQR_line_MHz": 1.99}, "Ru2": {"Vzz_1e21_V_per_m2": -0.7, "asymmetry": 0.0, "isotope": "101Ru", "quadrupole_coupling_size_MHz": 7.75, "highest_NQR_line_MHz": 2.32}, "Sb": {"Vzz_1e21_V_per_m2": -0.41, "asymmetry": 0.0, "Vzz_axis": "along c (towards a neighbouring Ru)", "isotope": "121Sb", "quadrupole_coupling_size_MHz": 5.39, "highest_NQR_line_MHz": 1.62}}}, "ground_state": {"method": "r²SCAN", "program": "dft", "energy_above_hull_meV_per_atom": 57, "magnetic_order": "ferromagnetic"}, "notes_on_the_results": {"notes": ["By Löwdin's projections, Sb's p orbital along the axis of Vzz holds 1.14 electrons, and the two across it 1.14 each on average. These counts move charge from anions to cations, so they compare only between sites with like neighbours, and to about 0.03 electron. In our tests an imbalance of under 0.2 electron followed the gradient poorly.", "At Zr1, Zr2, Ru1 and Ru2, a coarser mesh of k-points may change the gradient by up to a quarter, or by 0.04 × 10²¹ V/m² where it is small.", "The remaining notes are on the crystal's structure and ground state.", "DFT often gives a metal weak moments that the real one lacks, so this one's may not be real."]}, "run_times": {"this_property": ["r²SCAN single point with electric field gradients, 2 runs (8 atoms, spin-polarised): 25 s (1,372 k-points) and 47 s (2,916 k-points) on 16 vCPUs (AMD EPYC).", "r²SCAN single point (8 atoms, 864 k-points, spin-polarised): 29 s on 16 vCPUs (AMD EPYC).", "Together these used 27 vCPU-minutes."]}}